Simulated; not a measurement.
{"formula": "ZrTa2Ga4", "space_group": "I4/mmm", "property": "electric field gradients and quadrupole couplings", "method": {"name": "r²SCAN", "program": "dft", "known_error": "In our tests on 74 crystals, 83 quadrupole couplings of various elements lay typically 10% from the measured ones, and within 25% four times in five, though small ones can be far off."}, "notes": ["The gradients are for atoms at rest. Vzz is the tensor's principal value of largest size. A coupling is the size of eQVzz/h, for the isotope's tabulated quadrupole moment Q (Stone, IAEA, INDC(NDS)-0833, 2021).", "Spin–orbit coupling is left out, which can move the gradients at and beside Ta. In our tests it moved some heavy elements' by next to nothing, and Bi's in Bi₂Se₃ by over half."], "caution": "Some of these results are doubtful; see the notes after them.", "structure": {"cell": {"a": 6.571, "c": 5.488}, "sites": [["Zr", "2a", 0, 0, 0], ["Ta", "4d", 0, 0.5, 0.25], ["Ga", "8h", 0.3041, 0.3041, 0]], "relaxed_in": "r²SCAN", "starting_structure": "a guess, made by putting other elements into another crystal's structure, and relaxing or resizing it with learned potentials"}, "values": {"sites": {"Zr": {"Vzz_1e21_V_per_m2": 7.07, "asymmetry": 0.0, "isotope": "91Zr", "quadrupole_coupling_size_MHz": 30.1, "highest_NQR_line_MHz": 9.02}, "Ta": {"Vzz_1e21_V_per_m2": -26.6, "asymmetry": 0.0, "isotope": "181Ta", "quadrupole_coupling_size_MHz": 2038, "highest_NQR_line_MHz": 437}, "Ga": {"Vzz_1e21_V_per_m2": -8.19, "asymmetry": 0.17, "Vzz_axis": "at right angles to c", "isotope": "69Ga", "quadrupole_coupling_size_MHz": 33.9, "highest_NQR_line_MHz": 17.0}}}, "ground_state": {"method": "r²SCAN", "program": "dft", "energy_above_hull_meV_per_atom": 39, "magnetic_order": "none"}, "notes_on_the_results": {"notes": ["By Löwdin's projections, Ga's p orbital along the axis of Vzz holds 0.87 electrons, and the two across it 0.75 each on average. These counts move charge from anions to cations, so they compare only between sites with like neighbours, and to about 0.03 electron. In our tests an imbalance of under 0.2 electron followed the gradient poorly.", "At Zr and Ta, a coarser mesh of k-points may change the gradient by up to a quarter, or by 0.04 × 10²¹ V/m² where it is small."]}, "run_times": {"this_property": ["r²SCAN single point with electric field gradients (7 atoms, 15×15×15 k-mesh): 12 s on 16 vCPUs (AMD EPYC).", "r²SCAN single point with electric field gradients (7 atoms, 1,536 k-points): 18 s on 4 vCPUs (AMD EPYC).", "r²SCAN single point (7 atoms, 9×9×9 k-mesh): 18 s on 4 vCPUs (AMD EPYC).", "Together these used 5.6 vCPU-minutes."]}}